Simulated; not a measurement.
{"formula": "La8IrSn2", "space_group": "C2/m", "property": "electric field gradients and quadrupole couplings", "method": {"name": "r²SCAN", "program": "dft", "known_error": "These runs use the DFT code's usual PAW data, as the ground state did."}, "notes": ["The gradients are for atoms at rest. Vzz is the tensor's principal value of largest size. A coupling is the size of eQVzz/h, for the isotope's tabulated quadrupole moment Q (Stone, IAEA, INDC(NDS)-0833, 2021). A site's number counts its element's sites in the structure's order.", "Spin–orbit coupling is left out, which can move the gradients at and beside Ir and Sn. In our tests it moved some heavy elements' by next to nothing, and Bi's in Bi₂Se₃ by over half.", "The gradients are those of the magnetic state, whose order, uneven filling of the orbitals or slight distortion can give a site a gradient or an asymmetry that the structure's symmetry forbids. Where it makes a site's atoms differ, the largest is given. An NQR line leaves out the hyperfine field of that order, which would split it."], "caution": "Some of these results are doubtful; see the notes after them.", "values": {"sites": {"La1": {"Vzz_1e21_V_per_m2": -3.39, "asymmetry": 0.43, "isotope": "139La", "quadrupole_coupling_size_MHz": 16.9, "highest_NQR_line_MHz": 3.55}, "La2": {"Vzz_1e21_V_per_m2": -13.8, "asymmetry": 0.29, "isotope": "139La", "quadrupole_coupling_size_MHz": 68.8, "highest_NQR_line_MHz": 14.6}, "La3": {"Vzz_1e21_V_per_m2": -10.0, "asymmetry": 0.09, "isotope": "139La", "quadrupole_coupling_size_MHz": 49.8, "highest_NQR_line_MHz": 10.7}, "La4": {"Vzz_1e21_V_per_m2": -9.1, "asymmetry": 0.71, "isotope": "139La", "quadrupole_coupling_size_MHz": 45.3, "highest_NQR_line_MHz": 9.19}, "Ir": {"Vzz_1e21_V_per_m2": 25.1, "asymmetry": 0.55, "Vzz_axis": "towards a neighbouring La", "isotope": "191Ir", "quadrupole_coupling_size_MHz": 496, "highest_NQR_line_MHz": 260}, "Sn": {"Vzz_1e21_V_per_m2": -5.73, "asymmetry": 0.8}}}, "structure": {"cell": {"a": 19.675, "b": 5.465, "c": 6.977, "beta": 109.71}, "sites": [["La", "4i", 0.0873, 0, 0.7492], ["La", "4i", 0.1466, 0, 0.3235], ["La", "4i", 0.2795, 0, 0.8564], ["La", "4i", 0.4916, 0, 0.7721], ["Ir", "2a", 0, 0, 0], ["Sn", "4i", 0.3298, 0, 0.3712]], "relaxed_in": "r²SCAN", "starting_structure": "a calculated one from the Alexandria database"}, "ground_state": {"method": "r²SCAN", "program": "dft", "energy_above_hull_meV_per_atom": null, "magnetic_order": "ferromagnetic", "kind_of_order_is_decided_in_this_method": false}, "notes_on_the_results": {"notes": ["By Löwdin's projections in the DFT code, Ir's d orbitals hold 7.99 electrons, and dxy + dx²−y² − (dxz + dyz)/2 − dz² is +0.04, with z along the axis of Vzz. These counts move charge from anions to cations, so they compare only between sites with like neighbours, and to about 0.03 electron. A positive imbalance makes Vzz more positive, but uneven p orbitals, which aren't counted, often outweigh it.", "The gradient at Ir is less sure than the known error says.", "At La1, La2, La3, La4 and Sn, a coarser mesh of k-points may change the gradient by up to a quarter, or by 0.04 × 10²¹ V/m² where it is small.", "Where the asymmetry is near 1, Vzz's sign and axis say little.", "The remaining notes are on the crystal's structure and ground state.", "The magnetic order is undecided, since the lowest states are too close to rank with confidence. DFT often gives a metal weak moments that the real one lacks, so this one's may not be real.", "We don't give the energy above the hull, which is in doubt."]}, "run_times": {"this_property": ["r²SCAN single point with electric field gradients (11 atoms, 576 k-points, spin-polarised): 5.6 min on 16 vCPUs (Intel Xeon).", "r²SCAN single point with electric field gradients on a coarser k-mesh as a check (11 atoms, 243 k-points, spin-polarised): 3.2 min on 16 vCPUs (Intel Xeon).", "r²SCAN single point (11 atoms, 243 k-points, spin-polarised): 77 s on 16 vCPUs (AMD EPYC).", "Together these used 2.7 vCPU-hours."]}}